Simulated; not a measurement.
{"formula": "Sr2AgAuP2", "space_group": "P-6m2", "property": "plasma frequency and Fermi velocity", "method": {"name": "r²SCAN", "program": "The DFT code and BoltzTraP2 26.3.1", "known_error": "In our tests on 28 metals, its plasma frequencies missed the measured ones by 13% in the median and were mostly too high, most of all in the magnets Fe and FeSn, at 1.7 and 2.6 times the measured."}, "caution": "Some of these results are doubtful; see the notes after them.", "values": {"plasma_frequency_eV": null, "rms_fermi_velocity_1e5_m_per_s": null, "resistivity_times_mean_free_path_1e-16_ohm_m2": null}, "structure": {"cell": {"a": 4.373, "c": 8.411}, "sites": [["Sr", "2g", 0, 0, 0.2501], ["Ag", "1c", "1/3", "2/3", 0], ["Au", "1f", "2/3", "1/3", 0.5], ["P", "1d", "1/3", "2/3", 0.5], ["P", "1e", "2/3", "1/3", 0]], "relaxed_in": "r²SCAN", "starting_structure": "a calculated one from the Open Quantum Materials Database"}, "ground_state": {"method": "r²SCAN", "program": "dft", "energy_above_hull_meV_per_atom": 2, "magnetic_order": "none"}, "notes_on_the_results": {"notes": ["BoltzTraP2 interpolated the bands from 14835 irreducible k-points. The sums over the Fermi surface are at 300 K, without spin–orbit coupling. The plasma frequency is Drude's, unscreened. All electrons are taken to have one mean free path λ, which isn't calculated. Correlations that make electrons heavier are left out. The figures below failed a check, so they are only a guide, and aren't given as values.", "The plasma frequency is 0.73 eV in the ab plane and 0.18 along c, with a root mean square of 0.60. The root-mean-square velocity is 5.23 × 10⁵ m/s. On their own k-mesh, these sums have 0.012 states per eV and atom at the Fermi level.", "The resistivity times λ is 576 × 10⁻¹⁶ Ω m² in the ab plane and 4400 along c, with a harmonic mean of 812. A product of over 999 isn't given as a value, since it is only rough, and the k-mesh's noise can make it far too low.", "With under 0.02 states per eV and atom at the Fermi level the sums are unsure, since the k-meshes may miss or misjudge such small pockets of carriers.", "A plasma frequency under 0.2 eV may be mostly the k-mesh's noise."]}, "run_times": {"this_property": ["r²SCAN single point with band energies, 2 runs (6 atoms, 405 k-points): 19 s (bands at 64 k-points) and 26 s (bands at 135 k-points) on 4 vCPUs (AMD EPYC).", "r²SCAN single point with band energies, 18 runs (6 atoms, 405 k-points): from 10 s (bands at 288 k-points) to 45 s (bands at 2,119 k-points) on 16 vCPUs (AMD EPYC), summing to 7.4 min.", "BoltzTraP2, band interpolation and Boltzmann transport, 5 runs (6 atoms, 5 bands): from 3 s (64 irreducible k-points) to 38 s (2,028 irreducible k-points) on 4 vCPUs (AMD EPYC), summing to 58 s.", "BoltzTraP2, band interpolation and Boltzmann transport, 2 runs (6 atoms, 5 bands): 3.6 min (5,296 irreducible k-points) and 32 min (14,835 irreducible k-points) on 32 vCPUs (AMD EPYC).", "r²SCAN single point with band energies (6 atoms, 405 k-points, bands at 320 k-points): 13 s on 16 vCPUs (AMD EPYC).", "Together these used 21 vCPU-hours."]}}